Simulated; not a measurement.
{"layers_of": "NO", "formula": "NO", "series": "Only the coverage changes.", "face": "Ir(111)", "about": "Part of a network of reactions for the thermal atomic layer deposition of Ir on itself. The slab was cut from the crystal at rev-vdW-DF2's lattice (a = 3.859 Å), and is 11.1 Å thick, with its lowest 67% of atoms held. In rev-vdW-DF2's tests of this slab with Cl, CO and an adatom, a finer k-mesh than the energies' moved an energy of adsorption by up to 0.02 eV (1.0%), a wider cell (where the site was the same) by 0.05 eV (2.3%), and more held layers by 0.06 eV (2.9%), where the percentages are of those energies' mean size.", "method": "Plane-wave PAW DFT in our DFT code. rev-vdW-DF2 made the structures and vibrations, from starts that learned potentials proposed, and r²SCAN+rVV10, optB88-vdW and RPBE are single points on those structures. optB88-vdW is close kin to rev-vdW-DF2, so their agreement shows little. RPBE has no dispersion, so it binds large fragments too weakly, to the slab and to each other. A star marks what is adsorbed. Energies are electronic, with no zero-point energy unless they say so. PET-MAD ran with D3 dispersion. The slab is Ir96, with its lowest 64 atoms held, in a cell of 1.03 nm² by 27.5 Å, with a dipole correction. Its k-mesh is 2×2 shifted for structures and 3×3 shifted for energies, which are extrapolated from a Gaussian smearing of 0.2 eV. Each energy had a search for lower electronic states. rev-vdW-DF2's also tested for a magnet, and the other methods have spin only where it found one. Each layer is the lowest that was found with every copy whole and touching the slab, and with no atom of the slab over about 1.8 Å from its site. It has to repeat with the cell, so an order that doesn't fit is missed. Copies may not come within bonding distance, of about 1.25 single bonds, except by metal, Si or B atoms, or as bare P. Nothing here tests a layer against breaking up, or against a compound of the film.", "known_errors": ["Against 9 binding energies of H, O and small molecules on Ru, Rh and Ir, derived from measurements, the mean absolute error was 0.33 eV (29% of the mean size) in rev-vdW-DF2, 0.49 (43%) in r²SCAN+rVV10, 0.33 (29%) in optB88-vdW and 0.29 (25%) in RPBE. In rev-vdW-DF2, all of them were too strong. RPBE's error is mostly that of NH₃ and two alkanes, which it binds too weakly or not at all. In rev-vdW-DF2, 7 differences between them of over 0.2 eV (0.61 on average) were 25% off, and 100% had the right sign. So rev-vdW-DF2 missed our pass mark (0.2 eV and 25%, with differences under 50% off and 85% right in sign). Trends between faces are barely tested. No measured case had a halogen, a precursor or a large ligand, or was on Mo or a compound.", "Against the 7 densest layers seen in vacuum on Ru and Rh, the mean absolute error was 0.10 of a layer (17% of the mean size) in rev-vdW-DF2, 0.14 (23%) in r²SCAN+rVV10, 0.10 (17%) in optB88-vdW and 0.08 (14%) in RPBE. Ours end where one more molecule binds by under 30 kT, partly at assumed temperatures, and Cl's and Br's were 56% and 31% too dense in rev-vdW-DF2, though slow sticking may limit the measured ones. Against 2 measured falls of binding with coverage on Ru, the mean absolute error was 0.18 eV (41% of the mean size) in rev-vdW-DF2, 0.15 (34%) in r²SCAN+rVV10, 0.18 (40%) in optB88-vdW and 0.07 (16%) in RPBE. So rev-vdW-DF2 met our pass mark (20% in the layers, and 0.2 eV and 50% in the falls). No measured case was of a large ligand, or on Mo or a compound.", "For 42 random fragments and faces, a search twice as long from another seed differed by 0.010 eV a copy on average over 216 counts (4% of their mean change with coverage), and 0.24 at worst, where no atom of the slab had moved by over 0.8 Å. Where one had, it was 0.037 eV a copy on average over 69 counts (11% of their mean change with coverage), and 0.23 at worst.", "In 54 random cases with no spin in the narrower cells, VASP's r²SCAN+rVV10 gave the changes in a copy's mean energy with coverage within 0.011 eV of this program's on average (2.4% of their mean size), and 0.05 eV at worst."], "search": "At each count the learned potential PET-MAD began 64 to 96 relaxations, of ordered and random arrangements and of changes to the lowest. Another learned potential also ranked the lowest, with short anneals. DFT relaxed up to 4 of each count, and a lower one may exist.", "reaction": "NO(g) → NO*", "how_to_read": "A further copy's energy is the mean for those added since the row before. Structures have z from the clean slab's highest atom. Only the last listed copy vibrates, with everything else still, and it needn't be a typical one.", "clean_face_in_rev-vdW-DF2": {"sides_Å": [[10.91, 0.0], [-5.46, 9.45]], "repeats_of_its_smallest_cell": 16, "work_function_eV": 5.75, "highest_atoms_Å": "Ir 0.00 0.00 -2.18; Ir -1.36 2.36 -2.18; Ir -2.72 4.72 -2.18; Ir -4.09 7.09 -2.18; Ir 2.73 0.00 -2.18; Ir 1.37 2.36 -2.18; Ir 0.00 4.72 -2.18; Ir -1.36 7.09 -2.18; Ir 5.46 0.00 -2.18; Ir 4.10 2.36 -2.18; Ir 2.73 4.72 -2.18; Ir 1.37 7.09 -2.18; Ir 8.19 0.00 -2.18; Ir 6.83 2.36 -2.18; Ir 5.46 4.72 -2.18; Ir 4.10 7.09 -2.18; Ir 0.01 1.57 0.00; Ir -1.35 3.93 0.00; Ir -2.72 6.29 0.00; Ir -4.08 8.66 0.00; Ir 2.74 1.57 0.00; Ir 1.38 3.93 0.00; Ir 0.01 6.29 0.00; Ir -1.35 8.66 0.00; Ir 5.47 1.57 0.00; Ir 4.11 3.93 0.00; Ir 2.74 6.29 0.00; Ir 1.38 8.66 0.00; Ir 8.20 1.57 0.00; Ir 6.83 3.93 0.00; Ir 5.47 6.29 0.00; Ir 4.11 8.66 0.00"}, "layers": [{"copies": 1, "per_nm²": 1.0, "each_further_copy_eV": {"rev-vdW-DF2": -2.24, "r²SCAN+rVV10": -2.26, "optB88-vdW": -2.15, "RPBE": -1.55, "range": "0.71 eV, 35% of their mean size (0.11 eV without RPBE)", "signs": "agree"}, "in_rev-vdW-DF2": {"copies_by_their_bonds": {"N to 3 Ir": 1}, "bonds_to_the_slab_Å": {"N–Ir": "2.06 to 2.08"}, "mean_bader_charge_e": -0.52, "work_function_eV": 5.92, "largest_move_of_a_slab_atom_Å": 0.1, "the_last_copy's_wavenumbers_cm-1": "162 166 343 391 396 1453", "structure_Å": "N -1.34 7.07 1.37; O -1.34 7.07 2.58"}}, {"copies": 4, "per_nm²": 3.9, "each_further_copy_eV": {"rev-vdW-DF2": -2.14, "r²SCAN+rVV10": -2.16, "optB88-vdW": -2.06, "RPBE": -1.48, "range": "0.68 eV, 35% of their mean size (0.10 eV without RPBE)", "signs": "agree"}, "mean_of_all_copies_eV": {"rev-vdW-DF2": -2.16, "r²SCAN+rVV10": -2.19, "optB88-vdW": -2.08, "RPBE": -1.49}, "in_rev-vdW-DF2": {"copies_by_their_bonds": {"N to 3 Ir": 3, "N to 1 Ir": 1}, "bonds_to_the_slab_Å": {"N–Ir": "1.76 to 2.09"}, "to_the_nearest_other_copy_Å": "3.18", "mean_bader_charge_e": -0.43, "work_function_eV": 6.01, "largest_move_of_a_slab_atom_Å": 0.3, "the_last_copy_is_bonded": "N to 1 Ir", "the_last_copy's_wavenumbers_cm-1": "76 76 399 401 532 1851", "structure_Å": "N -2.70 9.43 1.38; O -2.71 9.44 2.59; N 2.74 9.44 1.37; O 2.76 9.45 2.58; N 0.01 4.73 1.37; O 0.02 4.70 2.58; N 0.02 1.56 2.06; O 0.04 1.55 3.21"}}, {"copies": 6, "per_nm²": 5.8, "each_further_copy_eV": {"rev-vdW-DF2": -2.09, "r²SCAN+rVV10": -2.12, "optB88-vdW": -2.04, "RPBE": -1.53, "range": "0.59 eV, 30% of their mean size (0.08 eV without RPBE)", "signs": "agree"}, "mean_of_all_copies_eV": {"rev-vdW-DF2": -2.14, "r²SCAN+rVV10": -2.16, "optB88-vdW": -2.07, "RPBE": -1.51}, "in_rev-vdW-DF2": {"copies_by_their_bonds": {"N to 3 Ir": 3, "N to 1 Ir": 3}, "bonds_to_the_slab_Å": {"N–Ir": "1.76 to 2.09"}, "to_the_nearest_other_copy_Å": "3.19 to 3.22", "mean_bader_charge_e": -0.37, "work_function_eV": 5.63, "largest_move_of_a_slab_atom_Å": 0.31, "the_last_copy_is_bonded": "N to 3 Ir", "the_last_copy's_wavenumbers_cm-1": "162 169 332 410 417 1413", "structure_Å": "N 1.37 2.35 1.35; O 1.39 2.34 2.57; N -4.00 8.61 2.06; O -3.94 8.56 3.22; N 1.32 8.61 2.06; O 1.29 8.55 3.22; N 4.11 3.92 2.07; O 4.12 3.92 3.22; N 4.11 7.08 1.35; O 4.12 7.08 2.58; N 6.84 2.34 1.36; O 6.83 2.33 2.58"}}, {"copies": 8, "per_nm²": 7.8, "each_further_copy_eV": {"rev-vdW-DF2": -2.05, "r²SCAN+rVV10": -2.08, "optB88-vdW": -1.99, "RPBE": -1.36, "range": "0.72 eV, 39% of their mean size (0.09 eV without RPBE)", "signs": "agree"}, "mean_of_all_copies_eV": {"rev-vdW-DF2": -2.12, "r²SCAN+rVV10": -2.14, "optB88-vdW": -2.05, "RPBE": -1.47}, "in_rev-vdW-DF2": {"copies_by_their_bonds": {"N to 3 Ir": 4, "N to 1 Ir": 4}, "bonds_to_the_slab_Å": {"N–Ir": "1.76 to 2.08"}, "to_the_nearest_other_copy_Å": "3.18 to 3.19", "mean_bader_charge_e": -0.37, "work_function_eV": 5.64, "largest_move_of_a_slab_atom_Å": 0.31, "the_last_copy_is_bonded": "N to 3 Ir", "the_last_copy's_wavenumbers_cm-1": "168 168 330 437 439 1391", "structure_Å": "N -1.35 7.08 1.35; O -1.35 7.08 2.57; N 1.38 2.36 1.35; O 1.38 2.35 2.57; N -4.07 8.65 2.07; O -4.07 8.65 3.23; N 1.38 8.65 2.07; O 1.39 8.65 3.23; N 4.11 3.93 2.07; O 4.12 3.92 3.23; N 4.10 7.08 1.35; O 4.11 7.08 2.57; N -1.34 3.93 2.07; O -1.34 3.92 3.23; N 6.83 2.36 1.35; O 6.84 2.35 2.57"}}, {"copies": 10, "per_nm²": 9.7, "each_further_copy_eV": {"rev-vdW-DF2": -2.01, "r²SCAN+rVV10": -2.06, "optB88-vdW": -1.93, "RPBE": -1.14, "range": "0.92 eV, 52% of their mean size (0.13 eV without RPBE)", "signs": "agree"}, "mean_of_all_copies_eV": {"rev-vdW-DF2": -2.09, "r²SCAN+rVV10": -2.13, "optB88-vdW": -2.02, "RPBE": -1.4}, "in_rev-vdW-DF2": {"copies_by_their_bonds": {"N to 3 Ir": 6, "N to 1 Ir": 4}, "bonds_to_the_slab_Å": {"N–Ir": "1.77 to 2.11"}, "to_the_nearest_other_copy_Å": "3.11 to 3.21", "mean_bader_charge_e": -0.38, "work_function_eV": 5.86, "largest_move_of_a_slab_atom_Å": 0.29, "the_last_copy_is_bonded": "N to 1 Ir", "the_last_copy's_wavenumbers_cm-1": "71 78 384 406 520 1846", "structure_Å": "N -4.10 8.67 2.06; O -4.11 8.67 3.21; N 6.83 5.51 1.45; O 6.83 5.51 2.67; N 6.89 2.32 1.42; O 6.90 2.32 2.64; N -1.30 7.05 1.42; O -1.29 7.04 2.64; N 1.33 2.39 1.39; O 1.32 2.39 2.61; N 4.10 0.78 1.45; O 4.10 0.78 2.67; N -1.33 3.92 2.06; O -1.32 3.91 3.21; N 4.08 3.94 2.06; O 4.08 3.95 3.21; N 4.05 7.11 1.39; O 4.05 7.11 2.61; N 1.40 8.64 2.06; O 1.41 8.64 3.21"}}, {"copies": 12, "per_nm²": 11.6, "each_further_copy_eV": {"rev-vdW-DF2": -1.92, "r²SCAN+rVV10": -1.98, "optB88-vdW": -1.84, "RPBE": -1.01, "range": "0.97 eV, 57% of their mean size (0.14 eV without RPBE)", "signs": "agree"}, "mean_of_all_copies_eV": {"rev-vdW-DF2": -2.07, "r²SCAN+rVV10": -2.1, "optB88-vdW": -1.99, "RPBE": -1.34}, "in_rev-vdW-DF2": {"copies_by_their_bonds": {"N to 3 Ir": 8, "N to 1 Ir": 4}, "bonds_to_the_slab_Å": {"N–Ir": "1.78 to 2.10"}, "to_the_nearest_other_copy_Å": "3.15 to 3.19", "mean_bader_charge_e": -0.39, "work_function_eV": 6.08, "largest_move_of_a_slab_atom_Å": 0.29, "the_last_copy_is_bonded": "N to 1 Ir", "the_last_copy's_wavenumbers_cm-1": "75 78 398 405 514 1845", "structure_Å": "N 9.56 0.78 1.44; O 9.56 0.78 2.66; N 1.37 2.36 1.44; O 1.37 2.36 2.66; N 4.10 7.09 1.44; O 4.10 7.09 2.66; N 4.11 0.78 1.44; O 4.10 0.78 2.66; N 6.84 5.51 1.44; O 6.83 5.51 2.66; N -1.36 7.09 1.44; O -1.36 7.09 2.66; N -1.35 3.93 2.06; O -1.35 3.93 3.21; N 4.11 3.93 2.06; O 4.11 3.93 3.21; N 1.38 8.66 2.06; O 1.38 8.66 3.21; N 6.83 2.36 1.44; O 6.83 2.36 2.66; N 1.38 5.51 1.44; O 1.38 5.51 2.66; N -4.08 8.66 2.06; O -4.08 8.66 3.21"}}, {"copies": 13, "per_nm²": 12.6, "each_further_copy_eV": {"rev-vdW-DF2": 0.19, "r²SCAN+rVV10": 0.22, "optB88-vdW": 0.21, "RPBE": 1.23, "range": "1.04 eV, 225% of their mean size (0.03 eV without RPBE)", "signs": "agree"}, "mean_of_all_copies_eV": {"rev-vdW-DF2": -1.89, "r²SCAN+rVV10": -1.92, "optB88-vdW": -1.82, "RPBE": -1.14}, "in_rev-vdW-DF2": {"copies_by_their_bonds": {"N to 3 Ir": 7, "N to 1 Ir": 6}, "bonds_to_the_slab_Å": {"N–Ir": "1.79 to 2.16"}, "to_the_nearest_other_copy_Å": "2.82 to 3.00", "mean_bader_charge_e": -0.36, "work_function_eV": 5.9, "largest_move_of_a_slab_atom_Å": 0.22, "the_last_copy_is_bonded": "N to 3 Ir", "the_last_copy's_wavenumbers_cm-1": "180 206 354 462 538 1484", "structure_Å": "N 2.74 6.19 2.00; O 2.75 6.19 3.17; N 2.75 3.27 1.50; O 2.74 3.30 2.71; N 8.20 1.73 2.01; O 8.21 1.74 3.17; N 4.20 8.71 2.00; O 4.20 8.70 3.17; N -0.08 3.20 1.43; O -0.11 3.21 2.65; N 1.29 8.71 2.01; O 1.30 8.70 3.17; N -0.12 6.21 2.01; O -0.13 6.20 3.17; N 1.27 0.71 1.50; O 1.24 0.70 2.71; N -2.71 7.76 1.44; O -2.71 7.72 2.65; N 5.60 6.22 2.00; O 5.64 6.20 3.16; N 5.57 3.20 1.44; O 5.60 3.21 2.65; N -2.72 4.72 1.40; O -2.72 4.72 2.61; N 4.23 0.71 1.50; O 4.25 0.69 2.71"}}, {"copies": 14, "per_nm²": 13.6, "each_further_copy_eV": {"rev-vdW-DF2": 0.19, "r²SCAN+rVV10": 0.17, "optB88-vdW": 0.08, "RPBE": 0.88, "range": "0.80 eV, 242% of their mean size (0.11 eV without RPBE)", "signs": "agree"}, "mean_of_all_copies_eV": {"rev-vdW-DF2": -1.74, "r²SCAN+rVV10": -1.77, "optB88-vdW": -1.69, "RPBE": -1.0}, "in_rev-vdW-DF2": {"copies_by_their_bonds": {"N to 1 Ir": 13, "N to 3 Ir": 1}, "bonds_to_the_slab_Å": {"N–Ir": "1.80 to 2.12"}, "to_the_nearest_other_copy_Å": "2.66 to 2.91", "mean_bader_charge_e": -0.3, "work_function_eV": 5.39, "largest_move_of_a_slab_atom_Å": 0.15, "the_last_copy_is_bonded": "N to 1 Ir", "the_last_copy's_wavenumbers_cm-1": "104 178 382 388 473 1761", "structure_Å": "N 4.11 8.65 1.94; O 4.12 8.64 3.11; N 2.69 6.28 1.95; O 2.67 6.27 3.12; N -1.35 5.50 1.43; O -1.35 5.50 2.66; N -1.35 8.45 1.93; O -1.33 8.38 3.10; N 5.48 1.56 1.94; O 5.50 1.55 3.11; N 1.35 8.61 1.94; O 1.34 8.58 3.11; N 8.22 1.61 1.94; O 8.25 1.63 3.11; N 1.20 4.03 1.93; O 1.15 4.06 3.10; N 0.00 1.61 1.95; O -0.01 1.63 3.12; N 2.74 1.56 1.94; O 2.74 1.55 3.11; N 4.11 3.93 1.94; O 4.12 3.94 3.11; N -4.04 8.61 1.94; O -4.01 8.58 3.12; N 5.53 6.28 1.94; O 5.57 6.27 3.12; N 7.01 4.02 1.93; O 7.08 4.05 3.10"}}, {"copies": 16, "per_nm²": 15.5, "each_further_copy_eV": {"rev-vdW-DF2": -0.96, "r²SCAN+rVV10": -0.99, "optB88-vdW": -0.91, "RPBE": 0.23, "range": "1.22 eV, 158% of their mean size (0.08 eV without RPBE)", "signs": "differ, but only by RPBE's"}, "mean_of_all_copies_eV": {"rev-vdW-DF2": -1.64, "r²SCAN+rVV10": -1.68, "optB88-vdW": -1.59, "RPBE": -0.84}, "in_rev-vdW-DF2": {"copies_by_their_bonds": {"N to 1 Ir": 16}, "bonds_to_the_slab_Å": {"N–Ir": "1.81"}, "to_the_nearest_other_copy_Å": "2.73", "mean_bader_charge_e": -0.29, "work_function_eV": 5.42, "largest_move_of_a_slab_atom_Å": 0.11, "the_last_copy's_wavenumbers_cm-1": "192 192 388 389 451 1722", "structure_Å": "N 4.11 3.93 1.92; O 4.13 3.92 3.09; N 4.11 8.65 1.92; O 4.13 8.65 3.09; N 2.75 6.29 1.92; O 2.76 6.29 3.09; N -2.71 6.29 1.92; O -2.70 6.29 3.09; N 6.84 3.93 1.92; O 6.85 3.92 3.09; N -4.07 8.65 1.92; O -4.06 8.65 3.10; N 1.39 8.66 1.92; O 1.40 8.65 3.09; N -1.34 3.93 1.92; O -1.33 3.92 3.09; N 5.48 1.57 1.92; O 5.49 1.56 3.09; N 2.75 1.57 1.92; O 2.76 1.56 3.09; N 8.21 1.57 1.92; O 8.22 1.56 3.09; N 0.02 6.29 1.92; O 0.03 6.29 3.09; N 1.39 3.93 1.92; O 1.40 3.92 3.09; N 0.02 1.57 1.92; O 0.03 1.56 3.09; N -1.34 8.65 1.92; O -1.33 8.65 3.09; N 5.48 6.29 1.92; O 5.49 6.29 3.09"}}], "denser_layers": "With 17 copies PET-MAD's relaxations left no such layer: two copies came within bonding distance (19 starts); a copy rose out of contact with the slab (13 starts). DFT didn't try that count. So the last row is where the search ended, and a real layer may saturate before or after it.", "unevenness": "In rev-vdW-DF2 these counts lie above patches of a thinner and a denser layer: 13 (0.57 eV a cell), 14 (1.15 eV a cell). Either the copies gather into islands, or the cell or the search missed a lower arrangement.", "whether_the_methods_agree_on_further_copies": {"margin_eV": 0.05, "on_each_member's_sign": {"agree": 8, "disagree": 1}, "on_each_pair's_order": {"agree": 31, "disagree": 0, "too_close_to_tell": 5}}, "run_times": ["a search for a fragment's layers with the learned potential PET-MAD (136 atoms): 1,949 s on 16 vCPUs (AMD EPYC).", "anneals by molecular dynamics, and relaxations with a learned potential, and not DFT, 9 runs (98 to 128 atoms): 92 to 128 s each on one shared H100.", "relaxations with a learned potential, and not DFT, 9 runs (98 to 128 atoms): 1 to 2 s each on one shared H100.", "rev-vdW-DF2 relaxation of a slab in our DFT code, 34 runs (96 to 128 atoms): 48 to 150 s each on 16 vCPUs (AMD EPYC).", "rev-vdW-DF2 single point on a slab in our DFT code, with a search for lower electronic states, 11 runs (96 to 128 atoms): 30 to 557 s each on 16 vCPUs (AMD EPYC).", "r²SCAN+rVV10 single point on a slab in our DFT code, with a search for lower electronic states, 10 runs (96 to 128 atoms): 206 to 533 s each on 16 vCPUs (AMD EPYC).", "optB88-vdW single point on a slab in our DFT code, with a search for lower electronic states, 10 runs (96 to 128 atoms): 52 to 121 s each on 16 vCPUs (AMD EPYC).", "RPBE single point on a slab in our DFT code, with a search for lower electronic states, 10 runs (96 to 128 atoms): 39 to 76 s each on 16 vCPUs (AMD EPYC).", "rev-vdW-DF2 force constants of an adsorbate by finite differences in our DFT code, 9 runs (98 to 128 atoms): 242 to 443 s each on 16 vCPUs (AMD EPYC)."]}